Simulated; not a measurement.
{"formula": "Rb2Po5", "space_group": "C2/m", "property": "optical response and colour of a metal", "method": {"name": "r²SCAN+rVV10", "program": "dft", "known_error": "In our tests on 21 metals, its reflectance near 633 nm missed the measured one by 4 percentage points in the median, but by 19 to 28 in copper, TiN and AuAl₂, and in an earlier test by 38 in VN."}, "notes": ["The spectrum is that of independent particles, without local fields or spin–orbit coupling. The free electrons' damping isn't calculated, but taken as 0.1 eV. The transitions between bands are smeared by 0.1 eV, and their lifetimes, which would smooth peaks and dips, are left out.", "A reflectance is a flat surface's at normal incidence, and the colour is that of its mirror reflection in daylight. They and ε are means over polarisations. The film is free-standing and has that mean ε, and the sunlight is AM1.5G. The sphere is far smaller than the wavelength, and a value for a range is a mean over photon energy.", "The lowest plasmon is taken as the first energy at which ε₁ rises through zero with an ε₂ under 2, or under 5 if that zero is sharp. The strongest peak of energy loss can lie far higher.", "The remaining notes are on the crystal's structure and ground state.", "Nearly all the compounds of Po from which the hull is built are copies of like elements' compounds, so a missing competing phase is likelier than usual."], "caution": "The crystal's structure or ground state is in some doubt; see the notes after the results.", "structure": {"cell": {"a": 11.728, "b": 9.295, "c": 6.135, "beta": 118.35}, "sites": [["Rb", "4i", 0.3098, 0, 0.6356], ["Po", "2a", 0, 0, 0], ["Po", "8j", 0.0989, 0.2505, 0.7775]], "relaxed_in": "r²SCAN+rVV10", "starting_structure": "a guess, made by putting other elements into another crystal's structure, with its cell estimated from like compounds, by learned potentials and a fit to DFT's volumes"}, "values": {"unscreened_plasma_energy_of_free_electrons_eV": 1.74, "least_unscreened_plasma_energy_over_polarisations_eV": 0.59, "polarisation_of_plasmon_and_onset": "in the direction in which the crystal conducts best", "lowest_plasmon_eV": 4.73, "interband_onset_eV": null, "width_of_clear_window_above_plasmon_eV": 0.0, "reflectance_percent": {"450 nm": 46, "550 nm": 44, "633 nm": 43, "650 nm": 44}, "permittivity_at_633_nm": {"ε1": 7.2, "ε2": 15}, "interband_ε2": {"0.5 eV": 27, "0.75 eV": 20, "1 eV": 12, "1.25 eV": 7.8, "1.5 eV": 7.6, "2 eV": 15, "3 eV": 8.8, "5 eV": 4.1}, "colour_CIELAB": {"L*": 72, "a*": 0, "b*": -2, "C*": 2}, "sunlight_absorbed_by_an_opaque_piece_percent": 54, "daylight_through_a_10_nm_film_percent": 31, "width_of_hyperbolic_range_eV": 0.51, "absorption_of_a_small_sphere_in_water_um2_per_um3": {"400 to 700 nm": 20, "700 to 1350 nm": 5.4}, "mean_interband_ε2_from_800_to_2500_nm": 14}, "ground_state": {"method": "r²SCAN+rVV10", "program": "dft", "energy_above_hull_meV_per_atom": 1, "magnetic_order": "none"}, "notes_on_the_results": {"notes": ["The free electrons' plasma energy is 1.74 eV (2.8 at 57° from a, 0.9 along b and 0.6 at 29° from c). The plasmon is given for light polarised in the direction in which the crystal conducts best. That polarisation's ε₁ first rises through zero at 2.97 eV, but with an ε₂ of 6.7 that is too damped to count as a plasmon. The lowest zero that is sharp, or has little loss, is the plasmon at 4.73 eV.", "Up to 8 eV, the mean ε₂ of the transitions between bands has local peaks of 15 at 2.1 eV and 5.5 at 5.3 eV. For light polarised in the direction in which the crystal conducts best, the ε₂ of the transitions between bands is already over 1 at 0.3 eV, the lowest energy that is looked at, so no onset is given. It is over 1 at the plasmon, so no clear window, in which it would stay under 1, opens there.", "At 633 nm, by axis, ε is −0.51 + 8.2i at 54° from a, 6.7 + 17i along b and 15 + 21i at 26° from c. Depending on the polarisation, the reflectance runs from 34 to 50%, a contrast of 17 points by the unrounded values.", "Between 0.5 and 5 eV, a small sphere of it in water absorbs with its most prominent peak at 4.12 eV, where its cross-section for each volume is 97 μm² per μm³ and ε is −3.1 + 2.3i for the polarisation that absorbs most. The sphere's plasmon needs ε₁ near −3.5 and a small ε₂.", "From 1.04 eV to 1.55 eV the crystal is hyperbolic: ε₁ is negative for one polarisation and positive for another, and in both larger in size than ε₂. The loss matters least at 1.28 eV, where ε is −17 + 11i at 57° from a and 14 + 3.6i at 29° from c. Its lower end is set by the negative ε₁, and just beyond it ε is −28 + 28i at 57° from a. Its upper end is set by the negative ε₁, and just beyond it ε is −6.4 + 6.5i at 53° from a.", "The remaining notes are on the crystal's structure and ground state.", "The ground state's bands, in r²SCAN+rVV10, touch or overlap only slightly, and that functional can close a real gap."]}, "run_times": {"this_property": ["r²SCAN+rVV10 single point with independent-particle optics (7 atoms, 224 k-points, 77 empty bands, k·p interpolation between the k-points): 12 min on 16 vCPUs (AMD EPYC)."]}}